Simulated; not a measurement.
{"formula": "LiLa2PuS5", "space_group": "Cmc2_1", "property": "band gap", "method": {"name": "HSE06, without phonons or spin–orbit coupling", "program": "dft", "known_error": "We have no test on such magnets, and in our tests on four magnetic dioxides of actinides HSE06 missed the measured gap by 0.3 eV on average."}, "notes": ["Whether the gap is direct is judged in the zone of the magnetic cell, which is twice as large as the crystal's primitive cell and folds its bands.", "HSE06 with spin–orbit coupling isn't set up here for magnets.", "Spin–orbit coupling, which is left out, splits a partly filled f shell, and may change this gap markedly.", "The remaining notes are on the crystal's structure and ground state.", "A partly filled 5f shell has several states in r²SCAN, and a calculation can end in one that is up to 0.1 eV per atom above the lowest, with another gap and another ranking of the magnetic orders.", "r²SCAN puts the filled 5f levels of plutonium too high and the empty ones too low, so the real gap may be much wider than r²SCAN's.", "The ground state's band edges weren't searched for again with spin–orbit coupling, so its gap with that may be too wide. The ground state's two gaps alone don't show whether spin–orbit coupling has inverted the bands.", "r²SCAN can choose the wrong magnetic order, or give one to a crystal that really has none."], "caution": "The crystal's structure or ground state is in some doubt; see the notes after the results.", "values": {"band_gap_eV": 1.45, "gap_type": "indirect", "least_direct_gap_eV": 1.7, "band_gap_with_spin_orbit_eV": null}, "structure": {"cell": {"a": 4.078, "b": 16.753, "c": 12.085}, "sites": [["Li", "4a", 0, 0.0116, 0], ["La", "4a", 0, 0.378, 0.1835], ["La", "4a", 0, 0.3891, 0.7976], ["Pu", "4a", 0, 0.3041, 0.4815], ["S", "4a", 0, 0.0021, 0.1978], ["S", "4a", 0, 0.1371, 0.4822], ["S", "4a", 0, 0.1957, 0.1389], ["S", "4a", 0, 0.209, 0.8237], ["S", "4a", 0, 0.4565, 0.4146]], "relaxed_in": "r²SCAN", "starting_structure": "a calculated one from the Alexandria database"}, "ground_state": {"method": "r²SCAN", "program": "dft", "energy_above_hull_meV_per_atom": 35, "band_gap_eV": 0.47, "band_gap_with_spin_orbit_eV": 0.24, "magnetic_order": "antiferromagnetic"}, "notes_on_the_results": {"notes": ["The remaining notes are on the crystal's structure and ground state.", "The ground state's moments on plutonium are the spins alone, without the orbital moments that spin–orbit coupling brings. The real moments on plutonium, and their order, may be quite different, or they may vanish."]}, "run_times": {"this_property": ["HSE06 single point with band energies, 2 runs (36 atoms, 8 k-points, bands at 4 k-points, spin-polarised): 25 to 38 min each on 32 vCPUs (Intel Xeon).", "PBEsol+U single point, 2 runs (36 atoms, 4 k-points, spin-polarised): 40 s to 9.3 min each on 4 vCPUs (Intel Xeon).", "PBEsol+U search for the lowest filling of the orbitals (36 atoms, 4 k-points, spin-polarised, light settings): 3.9 min on 4 vCPUs (Intel Xeon).", "Together these used 34 vCPU-hours."]}}